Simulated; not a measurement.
{"formula": "InGeIrO6", "space_group": "P-31c", "property": "refractive index and optical absorption", "method": {"name": "r²SCAN by independent particles, moved to HSE06's gap, without excitons, local fields, phonons or spin–orbit coupling", "program": "The DFT code for HSE06 without symmetry, with its own PAW data, and the DFT code for the rest", "known_error": "In our test on PbTe, whose gap spin–orbit coupling nearly closes, this method falsely made it a solar cell of 28% efficiency."}, "notes": ["Spin–orbit coupling, which is left out, may change the gap and this spectrum.", "The onsets share the error of HSE06's gap. In our one test on a magnet of a 4d or 5d metal HSE06's gap was about 2 eV wider than the measured one, and in 44 magnetic insulators of 3d metals it missed by 0.7 eV on average.", "Coordinates of k are in the reciprocal axes of the conventional cell.", "The remaining notes are on the crystal's structure and ground state.", "With spin–orbit coupling a gap in r²SCAN is usually too narrow, so it needn't be nearer the real one than the gap without.", "The magnetic orders were compared without spin–orbit coupling, which is strong on Ir, and can change which is lowest.", "r²SCAN can choose the wrong magnetic order, or give one to a crystal that really has none."], "caution": "Some of these results are doubtful; see the notes after them.", "structure": {"cell": {"a": 5.054, "c": 9.058}, "sites": [["In", "2b", 0, 0, 0], ["Ge", "2c", "1/3", "2/3", 0.25], ["Ir", "2d", "2/3", "1/3", 0.25], ["O", "12i", 0.0095, 0.3615, 0.1367]], "relaxed_in": "r²SCAN", "starting_structure": "a calculated one from the Alexandria database"}, "values": {"refractive_index_at_long_wavelengths": 4.18, "electronic_permittivity": 18.8, "refractive_index_at_589_nm": 0.46, "refractive_index_at_589_nm_by_polarisation": {"across c": 0.16, "along c": 1.08}, "birefringence_at_long_wavelengths": 2.49, "birefringence_at_589_nm": 0.917, "abbe_number": null, "onset_of_direct_absorption_at_1_per_μm_eV": 1.08, "onset_above_band_gap_eV": 0.12, "onset_of_direct_absorption_at_10_per_μm_eV": 1.08, "direct_absorption_at_589_nm_per_μm": null, "efficiency_of_an_ideal_solar_cell_0.5_μm_thick_by_direct_absorption_percent": 27.3}, "ground_state": {"method": "r²SCAN", "program": "The DFT code, and the DFT code for spin–orbit coupling, in r²SCAN's locally collinear form", "energy_above_hull_meV_per_atom": 37, "magnetic_order": "antiferromagnetic"}, "notes_on_the_results": {"notes": ["Spin–orbit coupling takes much of r²SCAN's gap, so this spectrum, which lacks it, may be far from the real one.", "Every transition is moved up by 0.90 eV, which makes the least direct gap 1.08 eV, as in HSE06. The band gap in HSE06 is 0.95 eV, and without phonons nothing is absorbed between the two. The spectrum's run in the DFT code moved the transitions up by 0.08 eV, and our own script moved them from there to HSE06's direct gap, keeping their dipoles and finding the change in ε₁ by the Kramers–Kronig relation.", "Those HSE06 gaps are of the lowest state from five starts without symmetry, on the same structure, which wasn't relaxed in that state. The spectrum's shape is still that of r²SCAN's own state, whose orbitals may be filled another way, so it's less sure than usual, above all near the edge.", "The transition across r²SCAN's least direct gap, at a point near k = (0.3, −0.15, 0.01), is weak: its Kane energy 2|p|²/m is 0.31 eV, as a mean over polarisations (0.46 across c and 0.00 along c). No transition at that point up to 3.0 eV higher has a mean Kane energy of 1 eV. But absorption is strong just above that gap, so the transition across the least direct gap doesn't describe the edge.", "Some polarisation reaches 1 per μm at 1.08 eV, and at 1.21 eV all of them do, a spread of 0.13 eV. By axis, it is first reached at 1.08 eV across c and 1.21 eV along c.", "Up to 8 eV, the mean ε₂, smoothed, has peaks of 71 at 1.2 eV, 5.4 at 1.9 eV, 3.7 at 3.1 eV and 2.1 at 5.0 eV.", "Light of 589 nm lies above the direct gap, so the index there is the real part of a complex one, which we haven't tested and which can change fast with the wavelength. The mean index doesn't rise from 656 nm to 486, where it is 1.78 and 1.07, so it has no Abbe number.", "The mean indices, the absorption, its onsets and the efficiency are from n and k averaged over the three principal polarisations, whose permittivities are the eigenvalues of the complex tensor. The electronic permittivity is the mean of those eigenvalues in the static limit, and so needn't be the mean index squared. At 589 nm the three polarisations have indices of 0.16, 0.16 and 1.08, and coefficients 4πk/λ of 53, 53 and 28 per μm. Where the polarisations differ much, a real film or powder can be far from their mean, depending on its grains' size and orientation. For the first and second polarisations, ε₁ is negative, and a flat face would reflect 91% of the light, so the coefficient says how fast light dies away inside the crystal, and not how much of a beam is absorbed. No mean absorption is given at that wavelength, since at least one polarisation both absorbs and has a negative ε₁, with a reflectance of over 90%, so its coefficient is no fair measure of its absorption. Strong transitions at lower photon energies push at least one polarisation's ε₁ near or below zero there. Local fields and those transitions' lifetimes would move and weaken that resonance, so the values at this wavelength are only rough.", "Sunlight (AM1.5G) offers 50.7 mA/cm² above the band gap of 0.95 eV, of which a film 500 nm thick on a mirror, with no reflection at its front, absorbs 44.7 by direct transitions. With only the radiative loss of a perfect absorber with that gap, a film's efficiency would be 27.3%. That is as uncertain as the absorption near the edge.", "The shift exceeds the gap that it corrects, so the strength of the absorption near the edge is uncertain. Where that absorption is strong, the index is uncertain too, even at long wavelengths. In a magnet one shift for all transitions is crude, and those within an ion's own shell, which colour many such crystals, are missing. If p, d or f levels of Ir form a band edge, spin–orbit coupling mixes them, which can brighten a weak or forbidden transition, though not one that parity forbids, and can shrink the spread between polarisations.", "HSE06 can hold up moments and open a false gap in a compound of a 4d or 5d metal that is really a metal, as many ruthenates and molybdates are.", "The remaining notes are on the crystal's structure and ground state.", "Without a U, the gap in r²SCAN of a compound with moments on an open d shell can be several times too narrow.", "By the formula's charges, its Ir has four 5d electrons, and in an octahedron spin–orbit coupling usually leaves such an ion with no moment (J = 0). So the real crystal may well have no moments on Ir, and no order of them. In our tests K₂OsBr₆ and Ba₂YIrO₆ kept their moments even with the coupling, though both are really non-magnetic (Warzanowski et al., doi:10.1103/PhysRevB.108.125120, 2023; and Hammerath et al., arXiv:1707.06027, 2017).", "The two runs' gaps are none with it and 0.16 eV without it, where one under 0.05 eV counts as none.", "With spin–orbit coupling, Ir's spin density can point many ways within each atom, and r²SCAN has no unique form for that. The run with it takes the locally collinear form, which follows the spin's direction at each point. The gap and Ir's spin can depend strongly on that choice, and on the code. The projected form, which is the DFT code's default and takes only the spin along one axis, tends to give narrower gaps, and the multicollinear form wider ones. None is known to be the most accurate."]}, "run_times": {"this_property": ["HSE06 single point with band energies, 4 runs (18 atoms, 48 k-points, spin-polarised): from 83 s (bands at 10 k-points) to 1.9 min (bands at 12 k-points) on 16 vCPUs (AMD EPYC), summing to 6.4 min.", "PBEsol+U single point, 6 runs (18 atoms, 18 k-points, spin-polarised): 11 to 27 s each on 4 vCPUs (AMD EPYC), summing to 2.0 min.", "PBEsol+U search for the lowest filling of the orbitals (18 atoms, 18 k-points, spin-polarised, light settings): 45 s on 4 vCPUs (AMD EPYC).", "HSE06 single point with band energies (18 atoms, 48 k-points, bands at 10 k-points, spin-polarised): 4.4 min on 16 vCPUs (AMD EPYC).", "HSE06 single point with band energies (18 atoms, 48 k-points, spin-polarised, from the usual start, bands at 45 k-points): 3.0 min on 16 vCPUs (Intel Xeon).", "HSE06 search for a lower state (18 atoms, 48 k-points, spin-polarised, without symmetry, with all 5 starts and their SCFs on moved atoms, bands at 201 k-points): 24 min on 16 vCPUs (Intel Xeon).", "r²SCAN single point with independent-particle optics, 2 runs (18 atoms, 600 k-points, spin-polarised): 50 s (1 k-point for the optics, 31 empty bands) and 22 min (57 empty bands) on 16 vCPUs (AMD EPYC).", "Together these used 16 vCPU-hours.", "Of these, the runs added for a hybrid functional (methods run: HSE06, PBEsol+U) used 10 vCPU-hours.", "Of these, the runs added for an absorption spectrum (methods run: r²SCAN) used 6.1 vCPU-hours.", "A calculation may also rest on runs that weren't added for it."]}}